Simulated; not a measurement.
{"title": "Mg(C₅H₅)₂(g) + NH₂* → NH(MgC₅H₅)* + C₅H₆(g), at a surface Ga atom on otherwise H-covered GaN(0001)", "sort": "exchange with a surface group", "process": "epitaxy on GaN from the vapour, or its doping, pretreatment or contamination", "equation": "Mg(C₅H₅)₂(g) + NH₂* → NH(MgC₅H₅)* + C₅H₆(g)", "surface": "H-covered GaN(0001): the face that ends in Ga. Three top atoms in four bear H, except at the reacting site. The site is two neighbouring top atoms (Ga and Ga), of which the first bears NH₂ and the second H. The step takes place at the first of those two atoms. In the equation, * marks a group on the surface.", "molecules": ["magnesocene"], "series": [{"series": "exchange with a surface group, as the reaction changes (crystal: GaN; face: (0001); cover of the other sites: H; other atom's group: H; at a surface Ga atom, with one top atom in four uncovered)", "what_changes": "the reaction", "here": "Mg(C₅H₅)₂(g) + NH₂* → NH(MgC₅H₅)* + C₅H₆(g)"}, {"series": "exchange with a surface group, as the crystal changes (reaction: Mg(C₅H₅)₂(g) + NH₂* → NH(MgC₅H₅)* + C₅H₆(g); face: (0001); cover of the other sites: H; other atom's group: H)", "what_changes": "the crystal", "here": "GaN, at a surface Ga atom, with one top atom in four uncovered"}], "method": {"slab": "The slab has 8 atomic layers, and was built at the bulk's r²SCAN+rVV10 lattice constants. Its lowest two layers are held, as is the underside's ending of H on three dangling bonds in four and BF₃ on the fourth. The top's reconstruction and cover were chosen, and weren't tested against others. For this record DFT relaxed all but the 45 held atoms of the slab's 128 (Ga₄₈B₃N₄₉H₁₉F₉), in a periodic cell of 11.01 by 11.01 Å at 120° (1.05 nm²) that is 30 Å high.", "dft": "Plane-wave PAW DFT in our DFT code, with a cutoff of 570 eV (around which the plane waves fade out), a 2×2 mesh of k-points shifted from Γ by 0.5 and 0.5 of a step, Gaussian smearing of 0.02 eV and a dipole correction. Each gas is one molecule in a box, at the same cutoff. Structures were converged on r²SCAN+rVV10's own forces, to 0.03 eV/Å unless a doubt says otherwise, by our optimiser, in which a learned potential only chooses the next point. Each energy is then a single point with a search for lower electronic states, magnetic ones included. The values in HSE06-D3(BJ), rev-vdW-DF2 and RPBE are such single points on r²SCAN+rVV10's structures, and not those methods' own minima or saddles. RPBE has no dispersion term, so can put a state that dispersion binds, as it does a large adsorbed molecule, far too high.", "search": "Paths were searched with the potential PET-MAD (PET-MAD-S 1.6, learned from r²SCAN without spin), with D3(BJ) added. From 2 choices of reacting atoms it relaxed 112 poses with the bonds half made, tried to climb from 22 of them to saddles, and drove the bonds from 10 other starts, and found 9 paths, repeats included. 2 of the lowest paths were then tried in DFT. The record gives one that runs downhill from the gas if there is one, and otherwise the lowest, preferring those without side reactions. Each saddle has a negative curvature in DFT, and was followed down on both sides. A lower path, or another reaction altogether, may exist. Any barrier between the gas and the path's start wasn't searched for in DFT.", "zero_point_terms": "They are harmonic, from the vibrations of 15 atoms at and around the reacting bonds, with all the others held. Each is for r²SCAN+rVV10's own states, and needn't suit a method whose value is between others. None is given for a value whose free molecule isn't wholly among those atoms.", "warnings": "The optimiser's points go through the program's interface for dynamics, which can warn of a trajectory's energy whenever the search jumps to an unrelated structure. A real change of electronic state at a given structure shows against its single point, and is then listed as a doubt."}, "known_errors": ["This sort of step hasn't been checked against measurements. Where 17 of our saddles' energies from the gas were set against experiments, mostly for small molecules on silicon and metals, r²SCAN+rVV10 was off by 0.38 eV on average (70% of their mean size), and too low in 16. On the same structures the error was 0.30 eV (55%) in rev-vdW-DF2, 0.28 eV (51%) in RPBE.", "In 94 random steps of this kind, a second search with two to four times the tries found a path more than 0.1 eV lower, or one with no barrier, in 6, where barriers averaged 1.0 eV. Six slower ones hadn't ended, and neither search can find a mechanism that wasn't among its routes.", "On our structures, mostly of non-metals, VASP's single points repeated 133 of r²SCAN+rVV10's barriers to 0.008 eV on average (1% of their mean size), and 159 reaction energies to 0.012 eV (1%). A finer k-mesh moved such values by under 0.01 eV on average (under 1%), and by 0.17 eV at most.", "Energies are electronic ones, extrapolated to no smearing, with no zero-point, thermal or entropy terms and no spin–orbit coupling. They hold for this slab and coverage, and the slab's size wasn't varied for this case."], "doubts": ["Some of these results are doubtful; see the notes after them."], "reacting_bonds": {"site_and_mechanism": "the two bonds swap partners", "bonds_to_form": ["Mg129–N126", "C130–H128"], "bonds_to_break": ["Mg129–C130", "N126–H128"], "bonds_free_to_break_or_stay": ["Mg129–C131", "Mg129–C132", "Mg129–C133", "Mg129–C134"]}, "outcome": "Two saddles were found on the path.", "values": [{"quantity": "barrier", "definition": "The energy of saddle 2 less that of intermediate 2. It's the path's largest rise from a minimum to a later saddle.", "eV": {"r²SCAN+rVV10": 1.99, "HSE06-D3(BJ)": 2.09, "rev-vdW-DF2": 1.86, "RPBE": 1.76}, "agreement": "The slab's 3 methods with dispersion span 0.23 eV, or 12% of r²SCAN+rVV10's value.", "zero_point_term_to_add_eV": {"r²SCAN+rVV10": -0.19}}, {"quantity": "saddle's energy from the gas", "definition": "The energy of saddle 2 less that of the reactants apart. It's negative where the saddle lies below the gas's level.", "eV": {"r²SCAN+rVV10": 0.42, "HSE06-D3(BJ)": 0.16, "rev-vdW-DF2": 0.46, "RPBE": 1.7}, "agreement": "The slab's 3 methods with dispersion agree on the sign, and span 0.30 eV, or 71% of r²SCAN+rVV10's value. RPBE, without dispersion, has the same sign as r²SCAN+rVV10."}, {"quantity": "reverse barrier, out of an earlier well", "definition": "The energy of saddle 1 less that of intermediate 2. It's the largest such rise on the way back from the path's end. In RPBE, another of the path's saddles or minima gives a larger value, which is the one given. Intermediate 2 comes before the step's own change is complete, and from the path's end back to it the largest rise is only 0.67 eV in r²SCAN+rVV10.", "eV": {"r²SCAN+rVV10": 1.19, "HSE06-D3(BJ)": 1.39, "rev-vdW-DF2": 1.14, "RPBE": 1.1}, "agreement": "The slab's 3 methods with dispersion span 0.25 eV, or 21% of r²SCAN+rVV10's value.", "zero_point_term_to_add_eV": {"r²SCAN+rVV10": -0.07}}, {"quantity": "adsorption energy", "definition": "The energy of the path's start less that of the reactants apart. It's negative where the gas binds. The value includes a change of the surface's own, in which Ga1–N126 parted. In that state a ligand has slipped on its centre (Mg129–C132, Mg129–C133 and Mg129–C134 parted). Only places near the reacting sites were searched.", "eV": {"r²SCAN+rVV10": -1.36, "HSE06-D3(BJ)": -1.62, "rev-vdW-DF2": -1.19, "RPBE": 0.1}, "agreement": "The slab's 3 methods with dispersion agree on the sign, and span 0.43 eV, or 32% of r²SCAN+rVV10's value. RPBE, without dispersion, has the opposite sign to r²SCAN+rVV10."}, {"quantity": "reaction energy", "definition": "The energy of the products apart less that of the reactants apart. It's negative where the step releases energy. The surface after was relaxed from this path's end, and may not be in its lowest form.", "eV": {"r²SCAN+rVV10": 0.25, "HSE06-D3(BJ)": 0.06, "rev-vdW-DF2": 0.16, "RPBE": 0.33}, "agreement": "The slab's 3 methods with dispersion agree on the sign, and span 0.19 eV, or 76% of r²SCAN+rVV10's value. RPBE, without dispersion, has the same sign as r²SCAN+rVV10."}, {"quantity": "reaction energy before anything leaves", "definition": "The energy of the path's end less that of the reactants apart.", "eV": {"r²SCAN+rVV10": -0.26, "HSE06-D3(BJ)": -0.54, "rev-vdW-DF2": -0.28, "RPBE": 0.59}, "agreement": "The slab's 3 methods with dispersion agree on the sign, and span 0.28 eV, or 108% of r²SCAN+rVV10's value. RPBE, without dispersion, has the opposite sign to r²SCAN+rVV10."}, {"quantity": "desorption energy of what leaves", "definition": "The energy of the products apart less that of the path's end. It includes the surface's relaxation afterwards, and no barrier to it was searched for.", "eV": {"r²SCAN+rVV10": 0.51, "HSE06-D3(BJ)": 0.6, "rev-vdW-DF2": 0.44, "RPBE": -0.26}, "agreement": "The slab's 3 methods with dispersion agree on the sign, and span 0.16 eV, or 31% of r²SCAN+rVV10's value. RPBE, without dispersion, has the opposite sign to r²SCAN+rVV10.", "zero_point_term_to_add_eV": {"r²SCAN+rVV10": -0.02}}], "rate_constants": {"about": "log₁₀ of rates in s⁻¹ over one saddle at one site, by harmonic transition-state theory. Each takes its method's energies, and r²SCAN+rVV10's quantum vibrations of the atoms that the zero-point terms cover, with those under 50 cm⁻¹ raised to that. The spread is that of the methods with dispersion. It isn't the whole error, since tunnelling, other paths, anharmonic motion and the other atoms' entropy are left out. None is given where a barrier is too low for the theory, or from a molecule that the method binds by under 3kT. They haven't been checked against measurements, and aren't rates of growth or etching.", "tables": [{"of": "From intermediate 2 over saddle 2.", "rates": [{"celsius": 700, "log10_per_second": {"r²SCAN+rVV10": 4.1, "HSE06-D3(BJ)": 3.6, "rev-vdW-DF2": 4.8, "RPBE": null}, "spread_in_decades": 1.2}, {"celsius": 900, "log10_per_second": {"r²SCAN+rVV10": 5.8, "HSE06-D3(BJ)": 5.3, "rev-vdW-DF2": 6.3, "RPBE": null}, "spread_in_decades": 1.0}, {"celsius": 1100, "log10_per_second": {"r²SCAN+rVV10": 7.0, "HSE06-D3(BJ)": 6.6, "rev-vdW-DF2": 7.4, "RPBE": null}, "spread_in_decades": 0.8}]}, {"of": "Backwards from intermediate 2 over saddle 1. In RPBE another saddle or minimum gives a larger rise, so there the step is probably slower.", "rates": [{"celsius": 700, "log10_per_second": {"r²SCAN+rVV10": 8.1, "HSE06-D3(BJ)": 7.0, "rev-vdW-DF2": 8.3, "RPBE": 9.7}, "spread_in_decades": 1.3}, {"celsius": 900, "log10_per_second": {"r²SCAN+rVV10": 9.1, "HSE06-D3(BJ)": 8.2, "rev-vdW-DF2": 9.3, "RPBE": 10.5}, "spread_in_decades": 1.1}, {"celsius": 1100, "log10_per_second": {"r²SCAN+rVV10": 9.8, "HSE06-D3(BJ)": 9.1, "rev-vdW-DF2": 10.0, "RPBE": null}, "spread_in_decades": 0.9}]}]}, "notes": ["Where two minima follow each other on the path, the saddle between them wasn't located. They can differ in conformation or in bonding."], "states": {"about": "All of these are r²SCAN+rVV10's, unless a key names another method. An atom's number is its place in the cell, and a bonded neighbour is any atom within about 1.3 times the sum of the covalent radii, which at a saddle can be a mere contact. Energies count from the surface before the step, with any arriving gas far away. An imaginary wavenumber is from DFT's curvature along a direction that the optimiser's model gave, so its size is a lower limit. Stiff vibrations are the harmonic ones above 1300 cm⁻¹, of the atoms around the reacting bonds alone. A slab's gap and edges are those of the whole thin slab at its k-points, surface states and underside included, so they aren't the material's own. Those points omit Γ, so they can overstate even the slab's gap, and serve only to compare states. Where a molecule has no bound empty level, its LUMO is a state of its box. The dipole is the whole cell's, and is positive where its positive end is on top.", "in_order": [{"state": "the surface before the step", "is": "a minimum", "lengths_Å": {"N126–H128": 1.02}, "stiff_vibrations_per_cm": [1541, 3432, 3525], "bonded_neighbours_Å": {"N126": "H128 1.02, H127 1.02, Ga6 2.08, Ga1 2.09", "H128": "N126 1.02"}, "bader_charges_e": {"N126": -1.3, "H128": 0.4}, "gap_eV": {"r²SCAN+rVV10": 3.23, "HSE06-D3(BJ)": 4.12}, "band_edges_from_the_vacuum_eV": {"r²SCAN+rVV10": {"highest_filled": -6.6, "lowest_empty": -3.37}, "HSE06-D3(BJ)": {"highest_filled": -7.12, "lowest_empty": -3.0}}, "dipole_e_Å": 0.96}, {"state": "the arriving gas", "is": "a molecule of MgC₁₀H₁₀", "lengths_Å": {"Mg129–C130": 2.32, "Mg129–C131": 2.32, "Mg129–C132": 2.32, "Mg129–C133": 2.32, "Mg129–C134": 2.32}, "bonded_neighbours_Å": {"Mg129": "10 C at 2.32 to 2.32", "C130": "H135 1.08, C131 1.42, C134 1.42, Mg129 2.32", "C131": "H136 1.08, C130 1.42, C132 1.42, Mg129 2.32", "C132": "H137 1.08, C133 1.42, C131 1.42, Mg129 2.32", "C133": "H138 1.08, C134 1.42, C132 1.42, Mg129 2.32", "C134": "H139 1.08, C133 1.42, C130 1.42, Mg129 2.32"}, "bader_charges_e": {"Mg129": 1.71, "C130": -0.2, "C131": -0.2, "C132": -0.2, "C133": -0.2, "C134": -0.2}, "homo_lumo_gap_eV": {"r²SCAN+rVV10": 5.24, "HSE06-D3(BJ)": 5.38}}, {"state": "the path's start", "is": "a minimum", "energy_eV": -1.36, "lengths_Å": {"Mg129–N126": 2.09, "C130–H128": 4.0, "Mg129–C130": 2.59, "N126–H128": 1.02, "Mg129–C131": 2.29, "Mg129–C132": 3.18, "Mg129–C133": 3.78, "Mg129–C134": 3.48}, "bonded_neighbours_Å": {"N126": "H128 1.02, H127 1.02, Ga6 1.96, Mg129 2.09", "H128": "N126 1.02", "Mg129": "N126 2.09, C131 2.29, C143 2.30, C142 2.31, C144 2.33, C141 2.33, C140 2.35, C130 2.59", "C130": "H135 1.10, C134 1.46, C131 1.49, Ga10 2.12, Mg129 2.59", "C131": "H136 1.08, C132 1.37, C130 1.49, Mg129 2.29", "C132": "H137 1.08, C131 1.37, C133 1.42", "C133": "H138 1.08, C134 1.37, C132 1.42", "C134": "H139 1.08, C133 1.37, C130 1.46"}, "bader_charges_e": {"N126": -1.4, "H128": 0.37, "Mg129": 1.71, "C130": -0.39, "C131": -0.29, "C132": -0.03, "C133": -0.02, "C134": -0.04, "sum over the atoms from the gas": 0.28}, "gap_eV": {"r²SCAN+rVV10": 2.55, "HSE06-D3(BJ)": 3.33}, "dipole_e_Å": 1.01, "other_bonds_since_the_reactants": "Ga10–C130 formed, and Ga1–N126 parted"}, {"state": "saddle 1", "is": "a saddle", "energy_eV": -0.39, "lengths_Å": {"Mg129–N126": 2.2, "C130–H128": 3.6, "Mg129–C130": 2.4, "N126–H128": 1.02, "Mg129–C131": 2.45, "Mg129–C132": 2.51, "Mg129–C133": 2.51, "Mg129–C134": 2.45}, "angles_deg": {"C130–Mg129–N126": 93, "H128–N126–Mg129": 100, "C131–Mg129–N126": 88, "C132–Mg129–N126": 116, "C133–Mg129–N126": 143, "C134–Mg129–N126": 125, "Mg129–C130–H128": 46, "N126–H128–C130": 67}, "imaginary_wavenumber_per_cm": 133, "bonded_neighbours_Å": {"N126": "H128 1.02, H127 1.02, Ga6 1.91, Mg129 2.20", "H128": "N126 1.02", "Mg129": "N126 2.20, 10 C at 2.32 to 2.66", "C130": "H135 1.09, C131 1.41, C134 1.42, Mg129 2.40", "C131": "H136 1.08, C132 1.41, C130 1.41, Mg129 2.45", "C132": "H137 1.08, C131 1.41, C133 1.41, Mg129 2.51", "C133": "H138 1.08, C134 1.41, C132 1.41, Mg129 2.51", "C134": "H139 1.08, C133 1.41, C130 1.42, Mg129 2.45"}, "bader_charges_e": {"N126": -1.39, "H128": 0.37, "Mg129": 1.73, "C130": -0.22, "C131": -0.17, "C132": -0.15, "C133": -0.12, "C134": -0.17}, "gap_eV": {"r²SCAN+rVV10": 1.03, "HSE06-D3(BJ)": 1.76}, "dipole_e_Å": 0.38, "other_bonds_since_the_reactants": "Ga1–N126 parted"}, {"state": "intermediate 1", "is": "a minimum", "energy_eV": -1.54, "lengths_Å": {"Mg129–N126": 2.09, "C130–H128": 2.89, "Mg129–C130": 3.59, "N126–H128": 1.02, "Mg129–C131": 3.79, "Mg129–C132": 3.23, "Mg129–C133": 2.51, "Mg129–C134": 2.75}, "other_bonds_since_the_reactants": "Ga10–C130 formed, and Ga1–N126 parted"}, {"state": "intermediate 2", "is": "a minimum", "energy_eV": -1.57, "lengths_Å": {"Mg129–N126": 2.1, "C130–H128": 2.77, "Mg129–C130": 4.17, "N126–H128": 1.03, "Mg129–C131": 4.46, "Mg129–C132": 3.91, "Mg129–C133": 3.13, "Mg129–C134": 3.29}, "bonded_neighbours_Å": {"N126": "H127 1.02, H128 1.03, Ga6 1.94, Mg129 2.10", "H128": "N126 1.03", "Mg129": "H125 2.06, H120 2.10, N126 2.10, C143 2.31, C142 2.33, C144 2.38, C141 2.40, C140 2.45", "C130": "H135 1.10, C131 1.48, C134 1.48, Ga10 2.06", "C131": "H136 1.08, C132 1.36, C130 1.48", "C132": "H137 1.08, C131 1.36, C133 1.45", "C133": "H138 1.08, C134 1.36, C132 1.45", "C134": "H139 1.08, C133 1.36, C130 1.48"}, "bader_charges_e": {"N126": -1.42, "H128": 0.4, "Mg129": 1.72, "C130": -0.38, "C131": -0.07, "C132": -0.06, "C133": -0.09, "C134": -0.09}, "gap_eV": {"r²SCAN+rVV10": 2.14, "HSE06-D3(BJ)": 2.91}, "dipole_e_Å": 0.85, "other_bonds_since_the_reactants": "Ga10–C130, H120–Mg129 and H125–Mg129 formed, and Ga1–N126 parted"}, {"state": "saddle 2", "is": "a saddle", "energy_eV": 0.42, "lengths_Å": {"Mg129–N126": 2.0, "C130–H128": 1.27, "Mg129–C130": 3.78, "N126–H128": 1.62, "Mg129–C131": 4.39, "Mg129–C132": 4.32, "Mg129–C133": 3.73, "Mg129–C134": 3.38}, "angles_deg": {"C130–Mg129–N126": 48, "H128–N126–Mg129": 106, "C131–Mg129–N126": 47, "C132–Mg129–N126": 63, "C133–Mg129–N126": 78, "C134–Mg129–N126": 71, "Mg129–C130–H128": 39, "N126–H128–C130": 161}, "imaginary_wavenumber_per_cm": 738, "bonded_neighbours_Å": {"N126": "H127 1.02, Ga6 1.85, Mg129 2.00", "H128": "C130 1.27", "Mg129": "N126 2.00, H125 2.14, C143 2.31, C142 2.32, C144 2.36, C141 2.37, C140 2.39", "C130": "H135 1.11, H128 1.27, C131 1.50, C134 1.50, Ga10 2.45", "C131": "H136 1.08, C132 1.35, C130 1.50", "C132": "H137 1.08, C131 1.35, C133 1.45", "C133": "H138 1.08, C134 1.35, C132 1.45", "C134": "H139 1.08, C133 1.35, C130 1.50"}, "bader_charges_e": {"N126": -1.57, "H128": 0.29, "Mg129": 1.71, "C130": -0.32, "C131": -0.05, "C132": -0.03, "C133": -0.03, "C134": -0.07}, "gap_eV": {"r²SCAN+rVV10": 1.95, "HSE06-D3(BJ)": 2.71}, "dipole_e_Å": 0.74, "other_bonds_since_the_reactants": "Ga10–C130 and H125–Mg129 formed, and Ga1–N126 parted"}, {"state": "the path's end", "is": "a minimum", "energy_eV": -0.26, "lengths_Å": {"Mg129–N126": 2.01, "C130–H128": 1.1, "Mg129–C130": 4.93, "N126–H128": 3.81, "Mg129–C131": 5.57, "Mg129–C132": 5.8, "Mg129–C133": 5.36, "Mg129–C134": 4.82}, "bonded_neighbours_Å": {"N126": "H127 1.02, Mg129 2.01, Ga6 2.03, Ga1 2.05", "H128": "C130 1.10", "Mg129": "H125 1.92, N126 2.01, C140 2.30, C144 2.31, C143 2.31, C141 2.32, C142 2.32", "C130": "H128 1.10, H135 1.11, C134 1.50, C131 1.50", "C131": "H136 1.08, C132 1.35, C130 1.50", "C132": "H137 1.08, C131 1.35, C133 1.46", "C133": "H138 1.08, C134 1.35, C132 1.46", "C134": "H139 1.08, C133 1.35, C130 1.50"}, "bader_charges_e": {"N126": -1.58, "H128": 0.0, "Mg129": 1.7, "C130": -0.01, "C131": -0.05, "C132": -0.03, "C133": -0.03, "C134": -0.04}, "gap_eV": {"r²SCAN+rVV10": 2.52, "HSE06-D3(BJ)": 3.32}, "dipole_e_Å": 0.94, "other_bonds_since_the_reactants": "H125–Mg129 formed"}, {"state": "the surface after the step", "is": "a minimum", "lengths_Å": {"Mg129–N126": 2.01}, "stiff_vibrations_per_cm": [3405], "bonded_neighbours_Å": {"N126": "H127 1.02, Mg129 2.01, Ga6 2.04, Ga1 2.05", "Mg129": "H125 1.92, N126 2.01, C140 2.30, C144 2.31, C143 2.31, C141 2.32, C142 2.32"}, "bader_charges_e": {"N126": -1.58, "Mg129": 1.7}, "gap_eV": {"r²SCAN+rVV10": 2.5, "HSE06-D3(BJ)": 3.3}, "band_edges_from_the_vacuum_eV": {"r²SCAN+rVV10": {"highest_filled": -6.09, "lowest_empty": -3.6}, "HSE06-D3(BJ)": {"highest_filled": -6.53, "lowest_empty": -3.23}}, "dipole_e_Å": 0.83, "other_bonds_since_the_reactants": "H125–Mg129 formed"}, {"state": "the leaving gas", "is": "a molecule of C₅H₆", "lengths_Å": {"C130–H128": 1.1}, "bonded_neighbours_Å": {"H128": "C130 1.10", "C130": "H128 1.10, H135 1.10, C131 1.50, C134 1.50", "C131": "H136 1.08, C132 1.35, C130 1.50", "C132": "H137 1.08, C131 1.35, C133 1.46", "C133": "H138 1.08, C134 1.35, C132 1.46", "C134": "H139 1.08, C133 1.35, C130 1.50"}, "bader_charges_e": {"H128": 0.03, "C130": 0.02, "C131": -0.05, "C132": -0.04, "C133": -0.04, "C134": -0.05}, "homo_lumo_gap_eV": {"r²SCAN+rVV10": 4.15, "HSE06-D3(BJ)": 5.0}}]}, "structures": {"about": "Positions in Å of the reacting groups and the atoms that hold them, with the vacuum along +z. The slab is periodic in its plane, so two bonded atoms may be printed a cell apart. The minima and saddles are r²SCAN+rVV10's.", "the path's start": "Ga1 3.66 -0.01 16.00; Ga6 3.65 3.17 16.43; Ga10 3.67 6.40 16.51; H125 0.89 1.58 18.03; N126 3.52 2.86 18.36; H127 2.85 2.10 18.46; H128 4.42 2.46 18.64; Mg129 2.92 4.14 19.90; C130 3.40 6.33 18.61; C131 4.54 5.64 19.27; C132 5.05 6.48 20.23; C133 4.24 7.65 20.31; C134 3.25 7.56 19.38; H135 2.43 5.82 18.46; H136 5.08 4.79 18.88; H137 5.95 6.30 20.79; H138 4.39 8.47 21.00; H139 2.42 8.25 19.26; C140 1.81 2.63 21.32; C141 2.80 3.32 22.08; C142 2.46 4.69 22.09; C143 1.27 4.86 21.33; C144 0.87 3.58 20.86; H145 1.78 1.57 21.13; H146 3.64 2.87 22.59; H147 3.01 5.48 22.59; H148 0.76 5.79 21.16; H149 0.00 3.37 20.26", "saddle 1": "Ga1 3.66 0.00 16.03; Ga6 3.64 3.19 16.49; Ga10 3.66 6.37 16.15; H125 0.91 1.56 18.05; N126 3.71 3.15 18.41; H127 3.34 2.25 18.73; H128 4.70 3.12 18.65; Mg129 2.91 4.24 20.15; C130 3.24 6.37 19.10; C131 4.50 6.05 19.65; C132 4.36 6.08 21.05; C133 3.03 6.44 21.36; C134 2.32 6.62 20.16; H135 2.93 6.45 18.06; H136 5.41 5.83 19.11; H137 5.15 5.88 21.77; H138 2.61 6.53 22.35; H139 1.29 6.89 20.05; C140 2.16 1.74 20.62; C141 3.14 2.13 21.56; C142 2.65 3.26 22.26; C143 1.36 3.57 21.74; C144 1.07 2.64 20.71; H145 2.21 0.88 19.97; H146 4.08 1.64 21.74; H147 3.15 3.78 23.06; H148 0.71 4.36 22.08; H149 0.15 2.58 20.15", "saddle 2": "Ga1 3.67 0.00 16.04; Ga6 3.65 3.20 16.50; Ga10 3.68 6.32 16.33; H125 0.93 1.64 18.00; N126 3.44 3.49 18.32; H127 4.30 3.29 18.82; H128 3.56 5.11 18.35; Mg129 1.78 3.05 19.35; C130 3.63 6.30 18.78; C131 4.79 6.23 19.72; C132 4.32 6.15 20.98; C133 2.87 6.24 20.96; C134 2.45 6.35 19.69; H135 3.70 7.25 18.22; H136 5.83 6.20 19.41; H137 4.92 6.06 21.88; H138 2.24 6.21 21.84; H139 1.43 6.46 19.35; C140 0.61 1.40 20.62; C141 1.81 1.71 21.30; C142 1.77 3.08 21.67; C143 0.54 3.62 21.22; C144 -0.18 2.58 20.57; H145 0.33 0.44 20.22; H146 2.62 1.02 21.51; H147 2.54 3.61 22.21; H148 0.20 4.63 21.37; H149 -1.17 2.67 20.14", "the path's end": "Ga1 3.66 0.19 16.40; Ga6 3.65 2.96 16.41; Ga10 3.66 6.33 16.12; H125 0.61 1.61 17.97; N126 3.45 1.58 17.89; H127 4.35 1.58 18.38; H128 3.69 5.30 18.69; Mg129 2.00 1.61 19.29; C130 3.69 6.24 19.27; C131 4.86 6.31 20.20; C132 4.40 6.42 21.46; C133 2.94 6.43 21.45; C134 2.50 6.32 20.18; H135 3.70 7.09 18.57; H136 5.89 6.27 19.87; H137 5.01 6.49 22.35; H138 2.32 6.51 22.33; H139 1.48 6.31 19.84; C140 1.46 0.51 21.25; C141 2.71 1.17 21.45; C142 2.49 2.56 21.34; C143 1.11 2.77 21.08; C144 0.48 1.51 21.02; H145 1.29 -0.55 21.28; H146 3.65 0.68 21.67; H147 3.24 3.34 21.46; H148 0.64 3.74 20.95; H149 -0.57 1.33 20.84"}, "notes_on_the_results": {"doubts": ["As relaxed, the surface differs from the surface as it was built and described: it has gained 1 Ga–N bond.", "As the surface before the step was relaxed, Ga1–N126 formed, so it may differ from its description.", "The barrier counts from a well 0.21 eV below the whole adsorbed gas, in which a ligand has passed to the surface (Ga10–C130 formed). It isn't that of a direct exchange."]}, "run_times": ["relaxations with the learned potential PET-MAD and D3(BJ) (128 atoms): 127 s on 8 vCPUs (AMD EPYC).", "search for the step's paths with the learned potential PET-MAD and D3(BJ) (149 atoms): 4,528 s on 16 vCPUs (AMD EPYC).", "r²SCAN+rVV10 relaxation in our DFT code, with the learned potential PET-MAD choosing the steps, 4 runs (128 to 149 atoms): 76 to 280 s each on 16 vCPUs (AMD EPYC).", "r²SCAN+rVV10 single point in our DFT code, with a search for lower electronic states, 10 runs (128 to 149 atoms): 131 to 400 s each on 16 vCPUs (AMD EPYC, Intel Xeon).", "r²SCAN+rVV10 relaxation of a molecule in our DFT code, with the learned potential PET-MAD choosing the steps, 2 runs (11 to 21 atoms): 21 to 51 s each on 8 vCPUs (AMD EPYC).", "r²SCAN+rVV10 single point of a molecule in our DFT code, with a search for lower electronic states, 2 runs (11 to 21 atoms): 30 to 54 s each on 8 vCPUs (AMD EPYC).", "r²SCAN+rVV10 search for saddles and their ends in our DFT code, with the learned potential PET-MAD choosing the steps, 3 runs (149 atoms): 1,634 to 9,042 s each on 16 vCPUs (AMD EPYC).", "rev-vdW-DF2 single point of a molecule in our DFT code, with a search for lower electronic states, 2 runs (11 to 21 atoms): 20 to 33 s each on 8 vCPUs (AMD EPYC).", "RPBE single point of a molecule in our DFT code, with a search for lower electronic states, 2 runs (11 to 21 atoms): 11 to 18 s each on 8 vCPUs (AMD EPYC).", "HSE06-D3(BJ) single point of a molecule in our DFT code, with a search for lower electronic states (21 atoms): 14 s on one H200.", "HSE06-D3(BJ) single point of a molecule in our DFT code, with a search for lower electronic states (11 atoms): 23 s on 8 vCPUs (AMD EPYC).", "rev-vdW-DF2 single point in our DFT code, with a search for lower electronic states (128 atoms): 117 s on 16 vCPUs (AMD EPYC).", "RPBE single point in our DFT code, with a search for lower electronic states (128 atoms): 81 s on 16 vCPUs (AMD EPYC).", "HSE06-D3(BJ) single point in our DFT code, with a search for lower electronic states (128 atoms): 25 s on one H200.", "rev-vdW-DF2 single points on 6 structures in our DFT code, with a search for lower electronic states (149 atoms): 956 s on 16 vCPUs (AMD EPYC).", "RPBE single points on 6 structures in our DFT code, with a search for lower electronic states (149 atoms): 833 s on 16 vCPUs (AMD EPYC).", "HSE06-D3(BJ) single points on 6 structures in our DFT code, with a search for lower electronic states (149 atoms): 178 s on one H200.", "r²SCAN+rVV10 force constants by finite differences in our DFT code, 7 runs (128 to 149 atoms): 371 to 2,923 s each on 16 vCPUs (AMD EPYC, Intel Xeon).", "r²SCAN+rVV10 force constants by finite differences in our DFT code, 2 runs (11 to 21 atoms): 197 to 352 s each on 8 vCPUs (AMD EPYC)."]}